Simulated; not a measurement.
{"formula": "SnTaTe2", "space_group": "P6_3/mmc", "property": "electric field gradients and quadrupole couplings", "method": {"name": "r²SCAN+rVV10", "program": "dft", "known_error": "In our tests on 74 crystals, 83 quadrupole couplings of various elements lay typically 10% from the measured ones, and within 25% four times in five, though small ones can be far off."}, "notes": ["The gradients are for atoms at rest. Vzz is the tensor's principal value of largest size. A coupling is the size of eQVzz/h, for the isotope's tabulated quadrupole moment Q (Stone, IAEA, INDC(NDS)-0833, 2021).", "Spin–orbit coupling is left out, which can move the gradients at and beside Sn, Ta and Te. In our tests it moved some heavy elements' by next to nothing, and Bi's in Bi₂Se₃ by over half."], "caution": "Some of these results are doubtful; see the notes after them.", "values": {"sites": {"Sn": {"Vzz_1e21_V_per_m2": 10.5, "asymmetry": 0.0}, "Ta": {"Vzz_1e21_V_per_m2": -13.7, "asymmetry": 0.0, "Vzz_axis": "along c", "isotope": "181Ta", "quadrupole_coupling_size_MHz": 1052, "highest_NQR_line_MHz": 225}, "Te": {"Vzz_1e21_V_per_m2": 4.14, "asymmetry": 0.0}}}, "structure": {"cell": {"a": 3.612, "c": 19.801}, "sites": [["Sn", "2a", 0, 0, 0], ["Ta", "2c", "1/3", "2/3", 0.25], ["Te", "4e", 0, 0, 0.1582]], "relaxed_in": "r²SCAN+rVV10", "starting_structure": "a guess, made by putting other elements into another crystal's structure, and relaxing or resizing it with learned potentials"}, "ground_state": {"method": "r²SCAN+rVV10", "program": "dft", "energy_above_hull_meV_per_atom": 110, "magnetic_order": "none"}, "notes_on_the_results": {"notes": ["By Löwdin's projections, Ta's d orbitals hold 4.25 electrons, and dxy + dx²−y² − (dxz + dyz)/2 − dz² is −0.12, with z along the axis of Vzz. These counts move charge from anions to cations, so they compare only between sites with like neighbours, and to about 0.03 electron. A positive imbalance makes Vzz more positive, but uneven p orbitals, which aren't counted, often outweigh it.", "At Sn and Te, a coarser mesh of k-points may change the gradient by up to a quarter, or by 0.04 × 10²¹ V/m² where it is small."]}, "run_times": {"this_property": ["r²SCAN+rVV10 single point with electric field gradients, 2 runs (8 atoms): 9 s (2,645 k-points) and 10 s (1,200 k-points) on 16 vCPUs.", "r²SCAN+rVV10 single point (8 atoms, 588 k-points): 14 s on 4 vCPUs (AMD EPYC).", "Together these used 6.0 vCPU-minutes."]}}